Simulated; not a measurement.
{"formula": "Hf2RhIrAs2", "space_group": "Pm", "property": "point defect", "of": {"defect": "N on As's site", "site": ["As", "1b", 0.1244, 0.5, 0.8752]}, "method": {"name": "r²SCAN supercell at one k-point, searched from several starting structures in PBEsol, corrected for its size, and set against HSE06's band edges", "program": "VASP 6.6.1, with our DFT code for the band edges and the permittivity, and pydefect 0.10.1 for the correction"}, "notes": ["N₂ is taken as no richer than at 1000 K and 1 bar, and all else is at 0 K.", "An electron that might trap itself beside it wasn't sought. Only the nearest neighbours are listed, so longer bonds may be left out.", "The remaining notes are on the crystal's structure and ground state.", "The ground state's band edges weren't searched for again with spin–orbit coupling, so its gap with that may be too wide. The ground state's two gaps alone don't show whether spin–orbit coupling has inverted the bands."], "caution": "The crystal's structure or ground state is in some doubt; see the notes after the results.", "structure": {"cell": {"a": 7.436, "b": 4.293, "c": 14.236, "beta": 100.03}, "sites": [["Hf", "1a", 0, 0, 0], ["Hf", "1a", 0.2478, 0, 0.7499], ["Hf", "1a", 0.4981, 0, 0.5008], ["Hf", "1a", 0.7495, 0, 0.2484], ["Hf", "1b", 0.0023, 0.5, 0.5011], ["Hf", "1b", 0.2491, 0.5, 0.2484], ["Hf", "1b", 0.5, 0.5, 0.0011], ["Hf", "1b", 0.7522, 0.5, 0.7512], ["Rh", "1a", 0.1869, 0, 0.5631], ["Rh", "1a", 0.6876, 0, 0.0611], ["Rh", "1a", 0.9374, 0, 0.8135], ["Rh", "1b", 0.1862, 0.5, 0.0614], ["Ir", "1a", 0.4377, 0, 0.3128], ["Ir", "1b", 0.438, 0.5, 0.8132], ["Ir", "1b", 0.6882, 0.5, 0.5628], ["Ir", "1b", 0.9372, 0.5, 0.3131], ["As", "1a", 0.125, 0, 0.3754], ["As", "1a", 0.3744, 0, 0.124], ["As", "1a", 0.6254, 0, 0.8753], ["As", "1a", 0.8756, 0, 0.6258], ["As", "1b", 0.1244, 0.5, 0.8752], ["As", "1b", 0.3746, 0.5, 0.6255], ["As", "1b", 0.6249, 0.5, 0.3752], ["As", "1b", 0.8745, 0.5, 0.1241]], "relaxed_in": "r²SCAN", "starting_structure": "a calculated one from the Open Quantum Materials Database"}, "values": {"host_band_gap_eV": 0.56, "stable_charges": [0, -1], "transition_levels": [{"charges": "0/-1", "above_valence_band_eV": 0.21, "below_conduction_band_eV": 0.35}], "formation_energy_with_fermi_level_at_valence_band_top_eV": {"0": 5.97, "-1": 6.18, "-2": 6.92}, "formation_energy_with_fermi_level_in_mid_gap_eV": 5.9, "growth_for_these_energies": {"favours_the_defect": "most", "chemical_potentials_from_elements_at_0_K_eV": {"N": -1.91, "As": -0.59}, "in_equilibrium_with": ["solid HfIrAs (structure by analogy)", "solid IrAs₂ from the Materials Project", "solid HfIr₃ from the Materials Project", "solid HfN from OQMD"]}, "unpaired_electrons": {"0": 0, "-1": 1}, "capture_of_a_carrier": {"charge_before": 0, "captures": "electron", "zero_phonon_line_eV": 0.35, "relaxation_energy_eV": 0.61, "mean_phonon_energy_meV": 3, "huang_rhys_factor": 174.4, "classical_barrier_to_nonradiative_capture_eV": 0.03, "emission_peak_if_radiative_eV": null, "emission_width_at_300_K_eV": null}}, "ground_state": {"method": "r²SCAN", "program": "our DFT code", "energy_above_hull_meV_per_atom": 0, "magnetic_order": "none"}, "notes_on_the_results": {"notes": ["Charges from +2 to −2 were calculated, in a supercell of 96 atoms whose images lie 11.4 Å apart. There, at one mean-value k-point, away from Γ, VASP relaxed 16 defect structures with PBEsol, and then, with r²SCAN, the best at each charge that the defect held. A relaxation stops, often at its first step in the second functional, once it is predicted to gain under 4 meV more in the first or 8 meV in the second, and that gain is counted. One that runs out of steps may have up to 50 meV left. The size correction (after Kumagai and Oba) uses a static permittivity of 20, from our DFT code's perturbation theory with r²SCAN. That functional gives this crystal a direct gap of only 0.24 eV, so the permittivity is a rough one, from a coarse k-mesh that avoids the points of high symmetry. Of three sites it is on the one that is lowest at a charge of 0, by 0.07 and 0.27 eV in PBEsol. Its other charges were started only there, and on another site its levels may differ. Of the eight sites that As has, only three were calculated.", "Aligned by the mean electrostatic potential, HSE06's valence-band top lies 0.16 eV below r²SCAN's, and its conduction-band bottom 0.18 eV above r²SCAN's, whose gap is 0.22 eV with the supercell's settings. These values leave out spin–orbit coupling, which narrows the ground state's gap by 0.08 eV. Unless it is said below, a deep level stays put while those edges move, so its depth changes by that edge's shift.", "At a charge of 0, it has 3 Rh at 2.59 to 2.65 Å, 1 Ir at 2.71 Å and 6 Hf at 2.90 to 3.02 Å, where As had 3 Rh at 2.62 Å, 1 Ir at 2.63 Å and 6 Hf at 3.01 to 3.04 Å. At a charge of −1, with one unpaired electron and 70% of the atoms' spin on one N, four Hf and one Rh, it has 3 Hf at 2.24 to 2.30 Å, 2 Rh at 2.53 to 2.64 Å and 1 Ir at 2.76 Å, where As had 3 Rh at 2.62 Å, 1 Ir at 2.63 Å and 6 Hf at 3.01 to 3.04 Å (of which 3 Hf are now 3.93 to 4.00 Å away and 1 Rh is now 4.01 Å away), and lies 1.3 Å off the site.", "At a charge of 0 the defect can capture an electron from the conduction-band bottom, which frees 0.35 eV. The atoms then move, by 7.9 amu^½ Å in mass-weighted distance, and give 0.61 eV to phonons, which is more than that, so it gives off no light. By the forces that set off that motion, the phonons' mean energy is 3 meV, and so the Huang–Rhys factor is 174. The two states' parabolas cross 0.03 eV up, which is the classical barrier to capture without light. Any error in HSE06's gap passes into these energies. Stiff modes rule the phonons' mean energy, so the Huang–Rhys factor is a lower bound. In our tests in GaN, this method's emission peaks were 0.15 to 0.9 eV too low.", "The remaining notes are on the crystal's structure and ground state.", "In r²SCAN, a gap as narrow as this crystal's is often half the real one, or less."], "on_the_method": {"known_error": "This sort of defect wasn't checked systematically, but donors' levels deeper than 0.1 eV were 0.4 eV from measured ones on average, and anion vacancies' 0.6 eV; formation energies were 0.5 eV off for Schottky and Frenkel pairs, nearly all in halides, and a like calculation of neutral oxygen vacancies was 0.8 eV off."}}, "run_times": {"this_property": ["Our DFT code, r²SCAN single point (24 atoms, 24 k-points): 35 s on 4 vCPUs (AMD EPYC).", "Our DFT code, HSE06 single point with band energies, 2 runs (24 atoms, 40 k-points): 13 min (bands at 5 k-points) and 13 min (bands at 2 k-points) on 32 vCPUs (AMD EPYC).", "Our DFT code, r²SCAN single point with band energies (24 atoms, 40 k-points, bands at 4 k-points): 55 s on 4 vCPUs (AMD EPYC).", "Our DFT code, r²SCAN DFPT permittivity and Born charges with their ground state (24 atoms, 18 k-points): 15 min on 16 vCPUs (AMD EPYC).", "Our DFT code, r²SCAN DFPT Γ-point phonons with their ground state (24 atoms, 18 k-points): 3.0 h on 16 vCPUs (AMD EPYC).", "pydefect, finite-size charge corrections, 16 runs: 2 to 3 s each on 4 vCPUs (AMD EPYC), summing to 46 s.", "Its runs, timed or not, include those on the perfect crystal, and any on an element, but not those behind its hull of competing phases."]}}